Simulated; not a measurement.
{"formula": "Cs2LiInCl6", "space_group": "R-3m", "property": "lattice thermal conductivity", "of": {"temperature_K": 600}, "method": {"name": "the phonons' Boltzmann equation with three-phonon, four-phonon and isotope scattering, and wave-like tunnelling between branches, on forces from r²SCAN+rVV10", "program": "The DFT code, phono3py 4.13 and FourPhonon 1.3, with our own scripts for the force constants", "known_error": "In our tests near 300 K, some in PBEsol, crystals that were too anharmonic for this method or had imaginary modes came out at 0.3 to 4 times the measured value."}, "notes": ["An element's sites are numbered in the order in which the structure lists them.", "Wavevectors q are in the reciprocal axes of the conventional cell.", "The remaining notes are on the crystal's structure and ground state.", "The gap of a halide in r²SCAN+rVV10 is typically 25 to 35% too narrow, by our tests."], "caution": "Some of these results are doubtful; see the notes after them.", "structure": {"cell": {"a": 7.253, "c": 35.947}, "sites": [["Cs", "6c", 0, 0, 0.1261], ["Cs", "6c", 0, 0, 0.2901], ["Li", "6c", 0, 0, 0.4119], ["In", "3a", 0, 0, 0], ["In", "3b", 0, 0, 0.5], ["Cl", "18h", 0.1604, 0.8396, 0.4579], ["Cl", "18h", 0.1639, 0.8361, 0.0405]], "relaxed_in": "r²SCAN+rVV10", "starting_structure": "a measured one from the Crystallography Open Database"}, "values": {"conductivity_W_per_m_K": null}, "ground_state": {"method": "r²SCAN+rVV10", "program": "dft", "energy_above_hull_meV_per_atom": 0, "magnetic_order": "none"}, "notes_on_the_results": {"notes": ["The conductivity isn't settled, since in displacements as large as thermal motion's at 600 K the cubic forces are 36.5% of the harmonic ones, and we trust force constants of the lattice at rest only up to 30%. The fitted force constants give no imaginary phonon.", "Its phonons' widths are on average 26.7% of their frequencies, counting none as over 100%, where we trust this perturbation theory only up to 8%. Without four-phonon scattering, whose calculated rates are unsure once they are so high, the mean width would be 15.5%. The solution itself came to 0.39 W/(m K), as a mean over directions. That and the figures below may be far off, and count as no values. In our tests, crystals that were too anharmonic mostly came out at 0.4 to 0.9 times their measured conductivities, but CuI at 4 times. The force constants were fitted to the forces in 70 randomly displaced supercells, with Born charges found by perturbation theory with r²SCAN.", "By direction, the solution came to 0.39 W/(m K) in the plane of a and b, and 0.39 along c.", "The heat capacity is 1.50 MJ/(m³ K). In displacements as large as classical thermal motion's, the cubic forces are 37% of the harmonic ones. The strongest bonds set that figure, which says little of a loosely held atom. Over all the modes, most of which carry little heat, the phonons' widths are on average 26.7% of their frequencies, and would be 15.5% without four-phonon scattering. Four-phonon collisions make 24% of the scattering of those that carry the heat.", "Half of the heat is carried by phonons below 27 cm⁻¹, and nine tenths below 61, in a spectrum that reaches 316. Half is carried by free paths of over 4.6 nm, in modes that hold 0.57% of the heat capacity. Half is carried by phonons that are faster than 1.7 km/s, and half by those that live longer than 2.5 ps. These medians follow whichever modes still carry the heat, so more scattering can raise them.", "By frequency, in steps of 20 cm⁻¹ from zero, the shares of the heat are 26, 50, 13, 3, 2 and 1%, with 5% above 120. By branch, counted from the lowest at each wavevector, the first 6 carry 22, 27, 27, 4, 6 and 1%, and the other 54 together 14%.", "These are the 8 modes with the largest shares of the heat on this mesh of 441 wavevectors, each with its number of equivalent wavevectors, its frequency, speed and lifetime, and their joint share: branch 3 at q = (1/7, 0, 0), ×6, 25 cm⁻¹, 3.1 km/s, 4.2 ps, 5.5%; branch 3 at q = (1/7, 0, 1/3), ×6, 26 cm⁻¹, 3.0 km/s, 3.6 ps, 4.0%; branch 3 at q = (0, 0, 1/3), ×2, 11 cm⁻¹, 3.6 km/s, 21 ps, 3.9%; branch 3 at q = (0, 1/7, 1/3), ×6, 26 cm⁻¹, 3.0 km/s, 3.4 ps, 3.6%; branch 2 at q = (1/7, 0, 0), ×6, 14 cm⁻¹, 1.8 km/s, 6.0 ps, 2.8%; branch 2 at q = (0, 1/7, 1/3), ×6, 16 cm⁻¹, 1.9 km/s, 6.0 ps, 2.7%; branch 1 at q = (1/7, 0, 0), ×6, 13 cm⁻¹, 1.7 km/s, 5.2 ps, 2.2%; branch 1 at q = (0, 1/7, 1/3), ×6, 15 cm⁻¹, 1.8 km/s, 5.5 ps, 2.2%. The modes nearest Γ also stand for the longer waves that the mesh misses, so their shares, and those of the lowest frequencies, depend on the mesh. The four-phonon rates are sampled at random, so the lifetime and share of a mode that is scattered mostly that way can be far off.", "It would be 15% higher without four-phonon scattering, the same with one isotope of each element, and the same by relaxation times, which treat every collision as resisting the flow. Tunnelling between modes gives 58% of it, or 0.23 W/(m K), which is left out of the shares of the heat above. Our own correction for the longest sound waves, which phono3py's mesh samples poorly, gives 5% of the conductivity. In grains of 100 nm, whose walls scatter every phonon, it is 0.38 W/(m K), or 97% as much. That includes 0.23 W/(m K) of tunnelling, which was calculated again with the walls' scattering added to the modes' widths. Of the heat in those grains, tunnelling aside, half is carried below 28 cm⁻¹ and nine tenths below 64, and the lowest three branches carry 74%. Tunnelling isn't calculated again for the mean values without four-phonon scattering and with one isotope of each element, but is held at 0.23 W/(m K).", "By the fitted force constants, the lowest optical mode at Γ is 37 cm⁻¹, moving the atoms mostly perpendicular to c, with 51% of its kinetic energy on Cs (26% on Cs2 and 25% on Cs1), 29% on Cl (15% on Cl2 and 14% on Cl1) and 20% on In (11% on In2); and the lowest mode of the waves that double the cell, at q = (0, 0, 3/2), is 22 cm⁻¹, moving the atoms mostly perpendicular to c, with 47% of its kinetic energy on Cs (42% on Cs2), 35% on Cl (32% on Cl2) and 17% on In (17% on In1). Under 40 cm⁻¹ the fit can be off by tens of cm⁻¹, and can hide a weak instability. A mode can be low because its atoms are heavy, so these shares needn't show which atom is held most loosely.", "At 600 K its phonons are strongly damped. Heat then also shifts their frequencies, which is left out, and can change the value by a third or more.", "A separate calculation of its harmonic spectrum, by frozen waves, found no imaginary mode at its own wavevectors.", "The remaining notes are on the crystal's structure and ground state.", "Learned potentials relaxed some other structures of this formula and put them higher, and DFT didn't calculate them, so one may still be lower."]}, "run_times": {"this_property": ["Drawing of randomly displaced supercells: 1 s on 4 vCPUs (AMD EPYC).", "r²SCAN+rVV10 single point, 70 runs: from 7 s (60 atoms, 2 k-points) to 28 s (100 atoms, 6 k-points) on 16 vCPUs (AMD EPYC), summing to 14 min.", "r²SCAN+rVV10 single point, 4 runs (60 atoms, 1 k-point): 12 to 19 s each on 4 vCPUs, summing to 63 s.", "r²SCAN DFPT permittivity and Born charges with their ground state (20 atoms, 25 k-points, further k-points of its own for the field's response): 14 s on 16 vCPUs (AMD EPYC).", "phono3py and FourPhonon, phonon Boltzmann transport with three-phonon scattering and randomly sampled four-phonon processes, after a fit of force constants to given forces (20 atoms, 441 three-phonon q-points): 7.4 min on 16 vCPUs (AMD EPYC).", "Together these used 5.7 vCPU-hours."]}}